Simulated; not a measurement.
{"series": "The resistance of the Σ13 (31-40)[0001] symmetric tilt boundary in hcp conductors", "what_changes": "the conductor, and with it any crystal structure and the boundary's lowest form, such as which element lies on its plane", "about": "These values are gathered from the members' own records, and the series may have further members that aren't given here. A pair of members is compared in the methods that have both. The methods disagree on it if two put it in opposite orders, each by more than any stated margin, and it's otherwise too close to tell if one is within that margin. Signs are counted likewise. A percentage is null where the mean size is within the margin. Agreement between methods doesn't show that they're right.", "quantities": [{"quantity": "the specific resistance at 300 K, in fΩ m²", "methods_and_checks": [{"for": ["Co (hcp)"], "about": "The resistance leaves out the perfect crystals' ballistic one. In a magnet each spin's resistance is found alone, and the two are combined in parallel. This method missed its lab check. As a share of what measured polycrystals show for each boundary crossed, which is itself uncertain by up to twofold, the median resistance of clean coincidence boundaries was about 90% in Al, 20% in Cu and 20% in Ni. Against less certain measurements it was about 50% in Au and 80% in Mo. Aluminium's coherent twin resisted 9 times as much as in its one measurement, in each of two programs. Earlier studies by this method missed too, as real boundaries in bulk metals resisted more than the calculated ones."}, {"for": ["Hf (hcp)", "Os (hcp)", "Re (hcp)"], "about": "Landauer transmission from plane-wave DFT, in r²SCAN, PBEsol, LAK (the meta-GGA of Lebeda, Aschebrock and Kümmel) and PBEsol+SOC (with spin–orbit coupling), across one flat, ordered boundary that r²SCAN relaxed from potentials' proposals. The resistance leaves out the perfect crystals' ballistic one. This method missed its lab check. As a share of what measured polycrystals show for each boundary crossed, which is itself uncertain by up to twofold, the median resistance of clean coincidence boundaries was about 90% in Al, 20% in Cu and 20% in Ni. Against less certain measurements it was about 50% in Au and 80% in Mo. Aluminium's coherent twin resisted 9 times as much as in its one measurement, in each of two programs. Earlier studies by this method missed too, as real boundaries in bulk metals resisted more than the calculated ones."}, {"for": ["Ru (hcp)", "Zr (hcp)"], "about": "Landauer transmission from plane-wave DFT, in r²SCAN, PBEsol and LAK (the meta-GGA of Lebeda, Aschebrock and Kümmel), across one flat, ordered boundary that r²SCAN relaxed from potentials' proposals. The resistance leaves out the perfect crystals' ballistic one. This method missed its lab check. As a share of what measured polycrystals show for each boundary crossed, which is itself uncertain by up to twofold, the median resistance of clean coincidence boundaries was about 90% in Al, 20% in Cu and 20% in Ni. Against less certain measurements it was about 50% in Au and 80% in Mo. Aluminium's coherent twin resisted 9 times as much as in its one measurement, in each of two programs. Earlier studies by this method missed too, as real boundaries in bulk metals resisted more than the calculated ones."}, {"for": ["Ti (hcp)"], "about": "Landauer transmission from plane-wave DFT, in r²SCAN, PBEsol and LDA, across one flat, ordered boundary that r²SCAN relaxed from potentials' proposals. The resistance leaves out the perfect crystals' ballistic one. This method missed its lab check. As a share of what measured polycrystals show for each boundary crossed, which is itself uncertain by up to twofold, the median resistance of clean coincidence boundaries was about 90% in Al, 20% in Cu and 20% in Ni. Against less certain measurements it was about 50% in Au and 80% in Mo. Aluminium's coherent twin resisted 9 times as much as in its one measurement, in each of two programs. Earlier studies by this method missed too, as real boundaries in bulk metals resisted more than the calculated ones."}], "members": [{"member": "Co (hcp)"}, {"member": "Hf (hcp)", "note": "The bicrystal in which it was searched was distorted even in its grains' middles, so thicker grains may have another form.", "r²SCAN": 4.19, "PBEsol": 3.26, "LAK": 5.55, "PBEsol+SOC": 3.36}, {"member": "Os (hcp)", "note": "In the transmission's longer slab r²SCAN leaves a force of 0.11 eV/Å on a relaxed atom.", "r²SCAN": 1.11, "PBEsol": 1.09, "LAK": 1.19, "PBEsol+SOC": 1.17}, {"member": "Re (hcp)", "r²SCAN": 1.75, "PBEsol": 1.61, "LAK": 2.11, "PBEsol+SOC": 1.85}, {"member": "Ru (hcp)", "r²SCAN": 0.691, "PBEsol": 0.698, "LAK": 0.694}, {"member": "Ti (hcp)", "note": "Few or none of the search's random starts led straight to this form, so a lower one may well exist. In PBEsol and LDA: the program warned of lost moment. In PBEsol: the program warned of uncompensated moments.", "r²SCAN": 3.08, "PBEsol": 2.28, "LDA": 2.13}, {"member": "Zr (hcp)", "note": "The bicrystal in which it was searched was distorted even in its grains' middles, so thicker grains may have another form.", "r²SCAN": 2.72, "PBEsol": 2.4, "LAK": 3.13}]}]}